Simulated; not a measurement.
{"material": "amorphous SiO₂/largely crystalline HfO₂ with an oxide layer of Pr", "family": "dipole layers between amorphous silica and largely crystalline hafnia", "design": {"dopant": "Pr", "codopant": null, "share": 50}, "added_cations_1e14_per_cm2": {"Pr": 7.26}, "method": "Learned potentials made this structure. NEP89 quenched the two films, and PET-MAD relaxed them, and then, with every mass set to 25 u, melted the middle of the stack at 5000 K, held it at 3200 K for 4.5 ps, cooled it to 1400 K in 9 ps and then to 100 K, and relaxed it. r²SCAN in our DFT code at 500 eV (PAW, Γ point, dipole correction) then relaxed it for up to 12 steps, towards 0.12 eV/Å. Atoms tagged 0 stayed where the potentials put them, and those tagged 2 moved as one body. The undoped stacks' and crystalline oxides' values were calculated beforehand in our DFT code, with the same PAW files. A threshold shift is the vacuum step of a blank, which is the same stack with a layer of HfO₂, less this stack's. The learned potential is poor for open 4f shells, so it melted La in place of Pr, and only the DFT relaxation tells the two apart. There Pr is trivalent, with its 4f electrons held in the core, so their levels are left out of the gap.", "check_against_measurements": "This method missed its check: for six elements, differences between mean shifts were 0.32 V off, where 0.25 was allowed and predicting no change gives 0.44. That supports a large change's direction, and not its size. The other quantities are unchecked. No measured shift was compared for Pr.", "limits": "There is no silicon channel, gate metal or fixed charge, and the layer was put at the interface by hand. The potentials have no explicit long-range electrostatics. PET-MAD's energies favour large dipoles more than r²SCAN's do, so it probably exaggerates differences between layers. The slab's free faces can set its gap. The melt's height is fixed by an assumed volume for each oxide, which the added thickness mostly repeats.", "note": "This is one small glass. Its step scatters from glass to glass by 0.6 to 1.2 V, depending on the layer, so only the mean of many is a prediction. A state's shares are as our DFT code divides it among the atoms, and another division would give other shares.", "caution": "Some of these results are doubtful; see the notes after them.", "zero_of_the_shifts": "The blank only adds HfO₂ to HfO₂, which should shift nothing, yet its vacuum step lies 0.26 ± 0.05 V from that of the stack with no layer, for an unknown cause. So the zero of these shifts is unsure by about that much, and those from the blank were mostly more negative than the measured ones.", "threshold_shift_of_all_cells_V": {"mean": -0.682, "standard_error": 0.071, "cells": 128, "mean_from_the_stack_with_no_layer": -0.417}, "r2SCAN": {"vacuum_step_hafnia_less_silica_eV": -0.151, "slab_gap_eV": 4.032, "highest_filled_state_shares": {"O": 0.95, "Si": 0.0, "Hf": 0.05, "Pr": 0.0}, "lowest_empty_state_shares": {"O": 0.66, "Si": 0.19, "Hf": 0.05, "Pr": 0.1}, "threshold_shift_V": -1.399, "largest_force_left_eV_per_angstrom": 0.076, "dopants": {"Pr": {"effective_coordination_number": 5.71, "oxygen_bond_angstrom": 2.441, "share_of_its_oxygens_on_Si": 0.57, "share_of_its_oxygens_on_Hf": 0.57}}, "Si_O_Si_bridges": 39, "oxygens_on_one_Si": 18, "O_O_bonds": 0}, "structure_from_the_learned_potentials": {"cell_angstrom": [10.5, 10.5, 30.0], "elements": "O O Si O O O O O O O Si O O O Si Si O O Si Si O O Si Si O O Si O Si Si O Si Si Si Si Si O Si Si O Si O Si O O O O O Si O O O O O O Si O O O O O O O Si O O Si O O O O O Hf O O Hf O O O O O Hf Hf Hf O Hf O O O O Hf O O O Hf O O Hf Hf O O O O O O O Hf O O O Hf Hf Hf O O O O O O O O Hf O O O Hf Hf Hf O Hf O Hf O O Hf O O O O Hf Hf Hf O O O Pr O Pr Pr O O Pr Pr O Pr O O O Pr Pr O O O O", "tags": "01011101001011010000100101111100011100000000010100001111011111011111100021121221221111222221221111221121121221112112212122112112122221121122122111111111111111111111", "positions_angstrom": [[8.918, 8.432, 8.598], [6.106, 0.431, 13.545], [9.775, 1.052, 7.364], [4.29, 4.998, 11.931], [9.84, 9.768, 10.883], [9.67, 4.321, 16.059], [4.837, 8.443, 8.196], [0.589, 7.67, 10.335], [6.283, 1.078, 8.812], [0.777, 1.049, 6.777], [5.08, 6.408, 11.754], [5.702, 6.305, 5.767], [2.684, 0.3, 12.282], [4.999, 6.669, 10.174], [7.134, 6.383, 6.64], [3.262, 0.674, 10.833], [3.78, 4.45, 5.512], [2.109, 9.531, 5.652], [1.842, 8.138, 6.493], [5.511, 2.351, 8.166], [1.761, 5.809, 12.128], [2.535, 3.349, 7.466], [4.111, 5.93, 6.163], [8.4, 3.442, 10.648], [6.579, 3.515, 7.943], [7.932, 8.467, 14.703], [9.22, 0.693, 10.428], [8.466, 1.9, 14.461], [9.274, 7.594, 14.576], [9.646, 8.273, 10.107], [4.159, 5.885, 7.787], [8.142, 3.76, 7.665], [2.794, 3.078, 9.035], [9.201, 5.532, 17.038], [2.731, 4.625, 11.595], [8.199, 6.221, 12.033], [8.94, 2.442, 7.065], [2.239, 0.499, 6.35], [9.228, 8.556, 7.007], [8.087, 7.658, 6.238], [5.133, 6.892, 8.63], [8.111, 5.044, 6.64], [3.501, 2.99, 6.202], [4.367, 2.756, 9.235], [4.866, 2.257, 6.692], [6.886, 2.834, 10.785], [2.849, 6.98, 5.844], [3.786, 0.053, 15.54], [3.508, 9.333, 8.525], [3.264, 0.193, 7.631], [6.653, 6.576, 8.182], [2.259, 8.384, 8.062], [4.877, 1.073, 11.108], [7.637, 0.365, 10.736], [0.293, 7.204, 20.228], [2.991, 6.654, 15.401], [0.204, 7.961, 6.55], [2.427, 4.329, 9.997], [8.701, 4.679, 11.68], [4.441, 7.694, 12.438], [2.418, 7.335, 16.798], [9.41, 2.213, 11.096], [8.663, 4.085, 9.176], [6.354, 1.304, 10.453], [3.353, 9.703, 10.081], [8.554, 7.363, 10.97], [6.91, 1.416, 14.573], [2.346, 1.695, 9.9], [9.019, 6.374, 13.458], [9.102, 10.183, 6.755], [2.8, 1.732, 5.419], [9.939, 0.973, 8.984], [10.371, 7.993, 24.154], [5.123, 10.434, 20.915], [8.367, 5.548, 20.806], [6.87, 2.745, 24.157], [2.424, 4.894, 18.196], [1.623, 4.038, 24.528], [3.37, 1.27, 22.767], [5.211, 5.38, 20.997], [10.369, 9.244, 22.571], [3.37, 2.743, 24.154], [5.028, 0.108, 17.077], [10.222, 5.094, 20.332], [4.509, 6.12, 15.458], [9.786, 2.016, 16.023], [8.621, 1.599, 24.581], [3.37, 6.52, 22.769], [6.872, 6.52, 22.768], [8.619, 9.288, 24.529], [8.621, 5.407, 23.056], [10.022, 0.043, 16.084], [10.371, 6.522, 22.765], [1.619, 1.597, 24.579], [1.544, 6.919, 18.592], [5.842, 8.828, 16.766], [3.734, 10.356, 18.726], [8.575, 1.766, 19.423], [3.371, 7.994, 24.156], [5.12, 1.597, 24.58], [0.927, 2.728, 14.881], [10.31, 5.608, 18.273], [10.37, 1.271, 22.768], [5.146, 5.051, 18.586], [10.168, 0.464, 19.096], [5.121, 6.847, 24.581], [5.337, 1.739, 19.647], [6.87, 9.243, 22.572], [10.37, 3.994, 22.574], [5.181, 2.063, 17.733], [6.629, 5.904, 19.66], [10.268, 9.184, 20.142], [6.872, 7.992, 24.156], [3.12, 7.336, 19.757], [1.693, 5.057, 20.822], [5.116, 4.038, 24.529], [8.617, 4.04, 24.531], [8.501, 8.522, 19.349], [6.871, 1.27, 22.769], [6.777, 0.208, 18.9], [8.623, 6.847, 24.581], [5.12, 0.157, 23.056], [2.367, 3.344, 12.511], [1.716, 10.141, 20.781], [3.37, 3.994, 22.571], [3.46, 9.199, 20.368], [6.977, 9.355, 20.419], [1.619, 0.158, 23.053], [3.669, 2.827, 19.997], [5.12, 5.408, 23.056], [5.12, 9.288, 24.529], [8.619, 0.159, 23.056], [6.87, 3.992, 22.573], [9.997, 3.142, 19.868], [3.585, 4.811, 19.996], [1.618, 9.288, 24.527], [0.82, 8.774, 18.284], [8.499, 2.134, 17.528], [3.371, 9.242, 22.571], [10.371, 2.744, 24.157], [1.9, 3.842, 16.476], [1.62, 5.408, 23.056], [1.619, 6.847, 24.581], [5.96, 7.746, 19.899], [6.771, 0.577, 15.987], [5.641, 4.209, 16.478], [5.965, 2.755, 14.622], [1.911, 8.214, 12.17], [3.84, 1.917, 13.848], [7.72, 5.516, 17.731], [6.916, 2.763, 20.005], [1.481, 1.809, 19.546], [8.174, 9.378, 17.039], [3.574, 3.225, 15.828], [0.345, 4.378, 13.493], [8.602, 0.059, 20.966], [2.878, 7.986, 14.458], [1.031, 2.289, 17.399], [1.551, 9.448, 16.018], [5.495, 8.711, 14.381], [1.862, 5.456, 15.115], [0.179, 8.274, 14.202], [9.389, 6.932, 16.13], [6.611, 6.219, 12.3]]}, "structure_after_r2SCAN": {"cell_angstrom": [10.5, 10.5, 30.0], "elements": "O O Si O O O O O O O Si O O O Si Si O O Si Si O O Si Si O O Si O Si Si O Si Si Si Si Si O Si Si O Si O Si O O O O O Si O O O O O O Si O O O O O O O Si O O Si O O O O O Hf O O Hf O O O O O Hf Hf Hf O Hf O O O O Hf O O O Hf O O Hf Hf O O O O O O O Hf O O O Hf Hf Hf O O O O O O O O Hf O O O Hf Hf Hf O Hf O Hf O O Hf O O O O Hf Hf Hf O O O Pr O Pr Pr O O Pr Pr O Pr O O O Pr Pr O O O O", "tags": "01011101001011010000100101111100011100000000010100001111011111011111100021121221221111222221221111221121121221112112212122112112122221121122122111111111111111111111", "positions_angstrom": [[8.918, 8.432, 8.598], [5.852, 0.517, 13.429], [9.775, 1.052, 7.364], [4.172, 5.014, 11.924], [9.818, 9.77, 10.885], [9.529, 4.434, 15.92], [4.837, 8.443, 8.196], [0.504, 7.632, 10.324], [6.283, 1.078, 8.812], [0.777, 1.049, 6.777], [4.96, 6.42, 11.75], [5.702, 6.305, 5.767], [2.617, 0.297, 12.253], [4.993, 6.653, 10.165], [7.134, 6.383, 6.64], [3.226, 0.661, 10.816], [3.78, 4.45, 5.512], [2.109, 9.531, 5.652], [1.842, 8.138, 6.493], [5.511, 2.351, 8.166], [1.655, 5.871, 12.064], [2.535, 3.349, 7.466], [4.111, 5.93, 6.163], [8.353, 3.449, 10.644], [6.579, 3.515, 7.943], [7.703, 8.52, 14.577], [9.202, 0.7, 10.428], [8.203, 1.972, 14.331], [9.078, 7.69, 14.506], [9.585, 8.267, 10.117], [4.159, 5.885, 7.787], [8.142, 3.76, 7.665], [2.794, 3.078, 9.035], [8.975, 5.605, 16.914], [2.61, 4.668, 11.564], [8.07, 6.253, 12.017], [8.94, 2.442, 7.065], [2.239, 0.499, 6.35], [9.228, 8.556, 7.007], [8.087, 7.658, 6.238], [5.133, 6.892, 8.63], [8.111, 5.044, 6.64], [3.501, 2.99, 6.202], [4.367, 2.756, 9.235], [4.866, 2.257, 6.692], [6.847, 2.83, 10.769], [2.849, 6.98, 5.844], [3.474, 0.157, 15.46], [3.508, 9.333, 8.525], [3.264, 0.193, 7.631], [6.653, 6.576, 8.182], [2.259, 8.384, 8.062], [4.83, 1.049, 11.038], [7.619, 0.362, 10.744], [0.006, 7.287, 20.104], [2.765, 6.733, 15.32], [0.204, 7.961, 6.55], [2.395, 4.345, 9.956], [8.596, 4.71, 11.667], [4.277, 7.71, 12.381], [2.174, 7.387, 16.715], [9.374, 2.231, 11.084], [8.663, 4.085, 9.176], [6.327, 1.29, 10.458], [3.297, 9.684, 10.075], [8.439, 7.396, 10.957], [6.65, 1.498, 14.466], [2.333, 1.696, 9.88], [8.892, 6.418, 13.429], [9.102, 10.183, 6.755], [2.8, 1.732, 5.419], [9.939, 0.973, 8.984], [10.104, 8.044, 24.028], [4.866, 10.488, 20.776], [8.1, 5.59, 20.68], [6.603, 2.796, 24.03], [2.138, 4.958, 18.111], [1.356, 4.09, 24.402], [3.103, 1.321, 22.64], [4.944, 5.434, 20.874], [10.102, 9.296, 22.444], [3.103, 2.795, 24.028], [4.757, 0.181, 16.979], [9.956, 5.16, 20.221], [4.268, 6.172, 15.354], [9.554, 2.046, 15.867], [8.354, 1.65, 24.454], [3.103, 6.572, 22.642], [6.604, 6.571, 22.642], [8.352, 9.339, 24.402], [8.354, 5.459, 22.929], [9.763, 0.089, 15.965], [10.104, 6.574, 22.638], [1.352, 1.648, 24.452], [1.31, 6.996, 18.529], [5.546, 8.898, 16.624], [3.456, 10.47, 18.605], [8.331, 1.844, 19.264], [3.104, 8.045, 24.029], [4.853, 1.649, 24.454], [0.698, 2.771, 14.762], [10.04, 5.677, 18.176], [10.103, 1.322, 22.642], [4.867, 5.063, 18.484], [9.88, 0.52, 18.947], [4.854, 6.899, 24.454], [5.08, 1.805, 19.505], [6.602, 9.294, 22.446], [10.102, 4.046, 22.448], [4.954, 2.14, 17.594], [6.364, 5.9, 19.535], [10.006, 9.27, 20.025], [6.605, 8.044, 24.029], [2.877, 7.443, 19.678], [1.428, 5.147, 20.703], [4.849, 4.09, 24.403], [8.35, 4.091, 24.404], [8.269, 8.624, 19.177], [6.604, 1.322, 22.642], [6.502, 0.247, 18.736], [8.356, 6.898, 24.454], [4.853, 0.209, 22.929], [2.182, 3.397, 12.457], [1.442, 10.276, 20.677], [3.103, 4.045, 22.444], [3.171, 9.31, 20.253], [6.719, 9.405, 20.276], [1.352, 0.209, 22.927], [3.396, 2.853, 19.88], [4.853, 5.459, 22.93], [4.853, 9.339, 24.402], [8.352, 0.21, 22.929], [6.603, 4.044, 22.446], [9.754, 3.198, 19.741], [3.32, 4.834, 19.899], [1.351, 9.34, 24.4], [0.675, 8.882, 18.224], [8.272, 2.236, 17.376], [3.104, 9.294, 22.445], [10.104, 2.795, 24.03], [1.595, 3.935, 16.399], [1.352, 5.46, 22.93], [1.352, 6.899, 24.454], [5.775, 7.762, 19.752], [6.506, 0.635, 15.861], [5.367, 4.311, 16.357], [5.697, 2.827, 14.525], [1.796, 8.287, 12.159], [3.553, 2.002, 13.865], [7.468, 5.524, 17.547], [6.663, 2.815, 19.864], [1.211, 1.884, 19.42], [7.894, 9.458, 16.927], [3.287, 3.346, 15.779], [0.184, 4.497, 13.414], [8.329, 0.112, 20.836], [2.684, 8.083, 14.398], [0.79, 2.321, 17.264], [1.321, 9.498, 15.964], [5.287, 8.859, 14.273], [1.623, 5.557, 15.011], [-0.018, 8.378, 14.127], [9.159, 7.051, 16.066], [6.489, 6.244, 12.318]]}, "notes_on_the_results": {"known_limit": "Where our DFT code holds a lanthanide's 4f shell in the core, it uses pslibrary's PAW files with an added f projector. That projector was set by agreement with VASP, so a repeat in VASP isn't wholly independent. "}, "run_times": ["melt and quench of 2 cells with the learned potential PET-MAD, 64 runs (164 atoms): 1,977 to 4,476 s each on 4 vCPUs (AMD EPYC, Intel Xeon).", "r²SCAN relaxation in our DFT code, 128 runs (164 atoms): 141 to 1,120 s each on 16 vCPUs (AMD EPYC, Intel Xeon).", "HSE06 single point in our DFT code, 4 runs (164 atoms): 504 to 854 s each on 16 vCPUs (AMD EPYC, Intel Xeon)."]}